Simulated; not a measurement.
{"title": "On amorphous HfO₂ with 6.7 F per nm², In(CH₃)₃ hands one CH₃ to one Hf atom, and leaves with one of the surface's halogen atoms", "sort": "barrier of a ligand exchange", "process": "A model of a step in thermal atomic layer etching. Materials and reagents are varied systematically, so this pair needn't be a known or workable etch.", "equation": "F* + In(CH₃)₃ → CH₃* + InF(CH₃)₂", "notation": "A star marks what is bound to the surface. Each gas is the one written molecule, though some would condense or form dimers, as those of Al and Ga do strongly.", "surface": "amorphous HfO₂ with 6.7 F per nm². The reacting atom is one of the top Hf atoms, chosen for its bonds to F. It starts with 5 F and 1 O as neighbours, of which 1 F is terminal. Only paths that hand the ligand to that atom were searched. A deeper search found a form 0.21 eV lower in r²SCAN+rVV10, from which no path was sought.", "series": [{"series": "On fluorides and fluorinated surfaces, In(CH₃)₃ hands one CH₃ to a metal atom, and leaves with one of the surface's halogen atoms", "what_changes": "the surface", "here": "amorphous HfO₂ with 6.7 F per nm²"}, {"series": "On amorphous HfO₂ with 6.7 F per nm², a reagent hands one CH₃ to one Hf atom, and leaves with one of the surface's halogen atoms", "what_changes": "the reagent", "here": "In(CH₃)₃"}, {"series": "On amorphous HfO₂ with 6.7 F per nm², M(CH₃)₃ hands one CH₃ to one Hf atom, and leaves with one of the surface's halogen atoms", "what_changes": "the central atom M", "here": "In"}], "method": {"slab": "The slab was cut from a glass that the learned potential PET-MAD-S 1.6 quenched from the melt, and that r²SCAN+rVV10 relaxed to zero stress. Its lower part is held, and carries three split water molecules. That potential placed the water, and annealed the slab, and r²SCAN+rVV10 then chose among several forms. The top's F atoms took the places of the hydroxyls from four split water molecules. For this record DFT relaxed all but the 49 held atoms of the slab's 97 (Hf₂₈H₆O₅₅F₈), in a periodic cell of 11.05 by 10.82 Å at 92° (1.19 nm²) that is 30 Å high.", "dft": "Plane-wave PAW DFT, with a cutoff of 570 eV (around which the plane waves fade out), the Γ point alone, Gaussian smearing of 0.02 eV and a dipole correction. Each gas is one molecule in a box, at the same cutoff. Structures were converged on r²SCAN+rVV10's own forces, to 0.03 eV/Å unless a doubt says otherwise, by our optimiser, in which a learned potential only chooses the next point. Each energy is then a single point with a search for lower electronic states, magnetic ones included. The values in HSE06-D3(BJ), rev-vdW-DF2, RPBE and ωB97M-V are such single points on r²SCAN+rVV10's structures, and not those methods' own minima or saddles. RPBE has no dispersion term, so can put a state that dispersion binds, as it does a large adsorbed molecule, far too high.", "search": "Paths were searched with the potential PET-MAD (PET-MAD-S 1.6, learned from r²SCAN without spin), with D3(BJ) added. From 33 choices of reacting atoms it relaxed 195 poses with the bonds half made, tried to climb from 37 of them to saddles, and drove the bonds from 20 other starts, and found 18 paths, repeats included. The choices were of these sorts: In goes to a terminal F of the same Hf atom; In goes to a bridging F of the same Hf atom; In goes to a bridging F that isn't bonded to that Hf atom. 5 of the lowest paths were then tried in DFT. The record gives one that runs downhill from the gas if there is one, and otherwise the lowest, preferring those without side reactions. Each saddle has a negative curvature in DFT, and was followed down on both sides. A lower path, or another reaction altogether, may exist. Any barrier between the gas and the path's start wasn't searched for in DFT. Where a path's products lie above its saddle, it was ranked mostly by their energy in the potential. The potential also searched for deeper bound states, from about 30 starts in which the ligand had already passed. By the potential, none was deep enough for its rise to the products to exceed the path's largest. DFT relaxed the adsorbed complex from a given start, which came from a separate calculation of this gas's adsorption anywhere on this face.", "zero_point_terms": "They are harmonic, from the vibrations of 17 atoms at and around the reacting bonds, with all the others held. None is given for a value whose free molecule isn't wholly among those atoms.", "warnings": "The optimiser's points go through the program's interface for dynamics, which can warn of a trajectory's energy whenever the search jumps to an unrelated structure. A real change of electronic state at a given structure shows against its single point, and is then listed as a doubt."}, "known_errors": ["This sort missed our check against the temperatures at which chlorosilanes begin to exchange Cl for F on fluoride powders, which tests only an order. Over 14 cases, the path's highest point over the free reagent in r²SCAN+rVV10 put 16 of 22 like pairs (73%) in the measured order, where the mark was 75% and chance gives 50%. No other reagent or sort of surface was tested. Si(CH₃)₄, which doesn't react, lay above SiCl₄ on 5 of the 5 fluorides that have both values, where the mark was 5 of 6. No single step's measured barrier was found.", "A search with twice the effort and another seed led DFT to a highest saddle or a product over 0.1 eV lower in 8 of 28 repeated cases (by up to 1.19 eV), and to another sort of outcome in 3. On bare oxides alone, it found a lower one in 4 of 7. A finer k-mesh changed 14 cases' energies by 0.003 eV on average (0.4% of their mean size), and by at most 0.01.", "Molecules and crystals passed our check of the changes between like cases, against measured or tabulated enthalpies, which include the vibrations that these energies lack. r²SCAN+rVV10's mean errors, with their shares of the enthalpies' mean size, were 0.17 eV (5%) for 19 sublimations of halides, 0.10 eV (9%) for 13 gaseous dimers and adducts, 0.31 eV (33%) for 9 gas reactions that each exchange two to four F for Cl (half of it from InF₃ alone) and 0.33 eV (35%) for 4 reactions that form gaseous acetylacetonates. In the first two groups its values mostly lie above the enthalpies. On r²SCAN+rVV10's structures the four shares were 4, 8, 50 and 52% in HSE06-D3(BJ); 11, 10, 39 and 46% in rev-vdW-DF2; 43, 42, 41 and 53% in RPBE; 4, 5, 35 and 24% in ωB97M-V.", "Energies are electronic ones, extrapolated to no smearing, with no zero-point, thermal or entropy terms and no spin–orbit coupling. They hold for this slab and coverage, and the slab's size wasn't varied for this case."], "doubts": ["This is one patch of 1.2 nm² of one glass, whose sites differ from each other and from other patches'.", "Some of these results are doubtful; see the notes after them."], "reacting_bonds": {"site_and_mechanism": "In goes to a bridging F that isn't bonded to that Hf atom", "bonds_to_form": ["C103–Hf55", "In98–F95"], "bonds_to_break": ["In98–C103"]}, "outcome": "One saddle was found on the path. The step's largest rise is from the adsorbed complex to the products apart.", "values": [{"quantity": "barrier", "definition": "The energy of the saddle less that of the adsorbed complex. The path itself starts 0.71 eV above the latter, and no barrier between those two was calculated.", "eV": {"r²SCAN+rVV10": 0.95, "HSE06-D3(BJ)": 1.07, "rev-vdW-DF2": 0.82, "RPBE": 0.42, "ωB97M-V": 0.99}, "agreement": "The slab's 4 methods with dispersion span 0.25 eV, or 26% of r²SCAN+rVV10's value.", "zero_point_term_to_add_eV": {"r²SCAN+rVV10": -0.02}}, {"quantity": "saddle's energy from the gas", "definition": "The energy of the saddle less that of the reactants apart. It's negative where the saddle lies below the gas's level.", "eV": {"r²SCAN+rVV10": -0.35, "HSE06-D3(BJ)": -0.31, "rev-vdW-DF2": -0.13, "RPBE": 0.78, "ωB97M-V": -0.32}, "agreement": "The slab's 4 methods with dispersion agree on the sign, and span 0.22 eV, or 63% of r²SCAN+rVV10's value. RPBE, without dispersion, has the opposite sign to r²SCAN+rVV10."}, {"quantity": "reverse barrier", "definition": "The energy of the saddle less that of the path's end.", "eV": {"r²SCAN+rVV10": 0.17, "HSE06-D3(BJ)": 0.18, "rev-vdW-DF2": 0.14, "RPBE": 0.12, "ωB97M-V": 0.19}, "agreement": "The slab's 4 methods with dispersion span 0.05 eV, or 29% of r²SCAN+rVV10's value.", "zero_point_term_to_add_eV": {"r²SCAN+rVV10": 0.0}}, {"quantity": "largest rise", "definition": "Each method's own largest rise from one state to a later one, between the reactants and the products, among the states that it calculated. In r²SCAN+rVV10 it's from the adsorbed complex to the products apart.", "eV": {"r²SCAN+rVV10": 2.56, "HSE06-D3(BJ)": 2.61, "rev-vdW-DF2": 2.15, "RPBE": 1.35, "ωB97M-V": 2.62}, "agreement": "The slab's 4 methods with dispersion span 0.47 eV, or 18% of r²SCAN+rVV10's value."}, {"quantity": "adsorption energy", "definition": "The energy of the adsorbed complex less that of the reactants apart. It's negative where the gas binds. That state is a chemically bound adduct, with In98–O76 formed.", "eV": {"r²SCAN+rVV10": -1.3, "HSE06-D3(BJ)": -1.38, "rev-vdW-DF2": -0.95, "RPBE": 0.36, "ωB97M-V": -1.31}, "agreement": "The slab's 4 methods with dispersion agree on the sign, and span 0.43 eV, or 33% of r²SCAN+rVV10's value. RPBE, without dispersion, has the opposite sign to r²SCAN+rVV10."}, {"quantity": "reaction energy", "definition": "The energy of the products apart less that of the reactants apart. It's negative where the step releases energy. The surface after was relaxed from this path's end, and may not be in its lowest form.", "eV": {"r²SCAN+rVV10": 1.26, "HSE06-D3(BJ)": 1.24, "rev-vdW-DF2": 1.2, "RPBE": 1.35, "ωB97M-V": 1.31}, "agreement": "The slab's 4 methods with dispersion agree on the sign, and span 0.11 eV, or 9% of r²SCAN+rVV10's value. RPBE, without dispersion, has the same sign as r²SCAN+rVV10."}, {"quantity": "reaction energy before anything leaves", "definition": "The energy of the path's end less that of the reactants apart.", "eV": {"r²SCAN+rVV10": -0.51, "HSE06-D3(BJ)": -0.49, "rev-vdW-DF2": -0.27, "RPBE": 0.67, "ωB97M-V": -0.51}, "agreement": "The slab's 4 methods with dispersion agree on the sign, and span 0.24 eV, or 47% of r²SCAN+rVV10's value. RPBE, without dispersion, has the opposite sign to r²SCAN+rVV10."}, {"quantity": "desorption energy of what leaves", "definition": "The energy of the products apart less that of the path's end. It includes the surface's relaxation afterwards, and no barrier to it was searched for.", "eV": {"r²SCAN+rVV10": 1.77, "HSE06-D3(BJ)": 1.72, "rev-vdW-DF2": 1.47, "RPBE": 0.69, "ωB97M-V": 1.82}, "agreement": "The slab's 4 methods with dispersion agree on the sign, and span 0.35 eV, or 20% of r²SCAN+rVV10's value. RPBE, without dispersion, has the same sign as r²SCAN+rVV10."}, {"quantity": "reaction energy once the surface has settled", "definition": "The same equation's energy, with the surface after in the lowest form that a separate search found for the ligand on that atom. It was relaxed by DFT, at a cutoff of 570 eV throughout, and no path to it was calculated. This record's doubts don't cover that form. It counts from the lower form of the starting surface, and not from the path's own. Any moves count from a rebuilt surface, 0.21 eV below the prepared one in r²SCAN+rVV10, in which the Hf atom has 5 F and 1 O as neighbours. An O and an F beside that atom have traded sites.", "eV": {"r²SCAN+rVV10": 1.01, "rev-vdW-DF2": 0.99, "RPBE": 1.03, "HSE06-D3(BJ)": 1.03, "ωB97M-V": 1.05}, "agreement": "The slab's 4 methods with dispersion agree on the sign, and span 0.06 eV, or 6% of r²SCAN+rVV10's value. RPBE, without dispersion, has the same sign as r²SCAN+rVV10."}], "notes": ["Once the gas had left, the ligand moved to another atom, from Hf55 to Hf74 and Hf79.", "The potential also found a route to the products apart with no saddle, whose top it puts at +0.8 eV, so the gas may be able to leave without crossing this one.", "The bond In98–F95 is already made at the path's start, so the reagent is chemically bound there, and any barrier to that bond's forming is unknown.", "No rate is given, since the barrier or the vibrations that were calculated don't support one."], "states": {"about": "All of these are r²SCAN+rVV10's, unless a key names another method. An atom's number is its place in the cell, and a bonded neighbour is any atom within about 1.3 times the sum of the covalent radii, which at a saddle can be a mere contact. Energies count from the surface before the step, with any arriving gas far away. An imaginary wavenumber is from DFT's curvature along a direction that the optimiser's model gave, so its size is a lower limit. Stiff vibrations are the harmonic ones above 1300 cm⁻¹, of the atoms around the reacting bonds alone. A slab's gap and edges are those of the whole thin slab at its k-points, surface states and underside included, so they aren't the material's own. Where a molecule has no bound empty level, its LUMO is a state of its box. The dipole is the whole cell's, and is positive where its positive end is on top.", "in_order": [{"state": "the surface before the step", "is": "a minimum", "bonded_neighbours_Å": {"Hf55": "F97 1.89, F72 2.06, F96 2.09, F70 2.15, F94 2.16, O81 1.96", "F95": "Hf79 2.09, Hf74 2.25"}, "bader_charges_e": {"Hf55": 2.81, "F95": -0.77}, "gap_eV": {"r²SCAN+rVV10": 4.34, "HSE06-D3(BJ)": 5.45}, "band_edges_from_the_vacuum_eV": {"r²SCAN+rVV10": {"highest_filled": -7.09, "lowest_empty": -2.74}, "HSE06-D3(BJ)": {"highest_filled": -7.78, "lowest_empty": -2.34}}, "dipole_e_Å": -0.4}, {"state": "the arriving gas", "is": "a molecule of InC₃H₉", "lengths_Å": {"In98–C103": 2.17}, "stiff_vibrations_per_cm": [1450, 1452, 3029, 3105, 3128], "bonded_neighbours_Å": {"In98": "C99 2.17, C103 2.17, C107 2.17", "C103": "H106 1.09, H105 1.09, H104 1.09, In98 2.17"}, "bader_charges_e": {"In98": 1.23, "C103": -0.38}, "homo_lumo_gap_eV": {"r²SCAN+rVV10": 4.75, "HSE06-D3(BJ)": 5.39}}, {"state": "the adsorbed complex", "is": "a minimum off the path, the lowest that was found with the gas whole, which may lie at another site", "energy_eV": -1.3, "lengths_Å": {"In98–C103": 2.26, "In98–Hf73": 3.21, "In98–O76": 2.35}, "stiff_vibrations_per_cm": [1426, 1466, 2991, 3050, 3076], "bonded_neighbours_Å": {"Hf73": "O59 1.98, O63 2.01, O66 2.14, O76 2.19, O67 2.60, F77 2.11, C103 2.72", "O76": "Hf69 2.12, Hf60 2.16, Hf73 2.19, In98 2.35", "In98": "C99 2.14, C107 2.19, C103 2.26, O76 2.35", "C103": "H105 1.09, H104 1.10, H106 1.10, In98 2.26, Hf73 2.72"}, "bader_charges_e": {"Hf73": 2.69, "O76": -1.38, "In98": 1.28, "C103": -0.5, "sum over the atoms from the gas": 0.05}, "gap_eV": {"r²SCAN+rVV10": 4.29, "HSE06-D3(BJ)": 5.21}, "dipole_e_Å": -0.2, "other_bonds_since_the_reactants": "Hf73–C103 and O76–In98 formed"}, {"state": "the path's start", "is": "a minimum", "energy_eV": -0.59, "lengths_Å": {"C103–Hf55": 2.89, "In98–F95": 2.38, "In98–C103": 2.21}}, {"state": "the saddle", "is": "a saddle", "energy_eV": -0.35, "lengths_Å": {"C103–Hf55": 2.31, "In98–F95": 2.17, "In98–C103": 2.94}, "angles_deg": {"In98–C103–Hf55": 125, "C103–In98–F95": 64}, "imaginary_wavenumber_per_cm": 24, "stiff_vibrations_per_cm": [1450, 1461, 2966, 3067, 3107], "bonded_neighbours_Å": {"Hf55": "F97 1.93, F72 2.16, F70 2.17, F94 2.20, F96 2.26, O81 2.07, C103 2.31", "F95": "Hf79 2.14, Hf74 2.39, In98 2.17", "In98": "C107 2.12, C99 2.12, F95 2.17", "C103": "H104 1.09, H106 1.10, H105 1.10, Hf55 2.31"}, "bader_charges_e": {"Hf55": 2.75, "F95": -0.8, "In98": 1.38, "C103": -0.44}, "gap_eV": {"r²SCAN+rVV10": 4.19, "HSE06-D3(BJ)": 5.02}, "dipole_e_Å": 0.24}, {"state": "the path's end", "is": "a minimum", "energy_eV": -0.51, "lengths_Å": {"C103–Hf55": 2.25, "In98–F95": 2.23, "In98–C103": 3.87}, "stiff_vibrations_per_cm": [1437, 1448, 2987, 3061, 3085], "bonded_neighbours_Å": {"Hf55": "F97 1.93, F72 2.18, F70 2.19, F94 2.21, F96 2.31, O81 2.08, C103 2.25", "F95": "Hf79 2.14, Hf74 2.49, In98 2.23", "In98": "C99 2.11, C107 2.12, F95 2.23, F82 2.26", "C103": "H104 1.09, H106 1.10, H105 1.10, Hf55 2.25"}, "bader_charges_e": {"Hf55": 2.73, "F95": -0.8, "In98": 1.43, "C103": -0.46}, "gap_eV": {"r²SCAN+rVV10": 3.69, "HSE06-D3(BJ)": 4.68}, "dipole_e_Å": 0.0, "other_bonds_since_the_reactants": "F82–In98 formed"}, {"state": "the surface after the step", "is": "a minimum", "lengths_Å": {"C103–Hf55": 3.51}, "stiff_vibrations_per_cm": [1403, 1442, 2947, 2996, 3042], "bonded_neighbours_Å": {"Hf55": "F97 1.90, F72 2.06, F96 2.08, F70 2.14, F94 2.15, O81 1.96", "C103": "H105 1.10, H104 1.10, H106 1.10, Hf79 2.36, Hf74 2.61"}, "bader_charges_e": {"Hf55": 2.81, "C103": -0.57}, "gap_eV": {"r²SCAN+rVV10": 4.34, "HSE06-D3(BJ)": 5.43}, "band_edges_from_the_vacuum_eV": {"r²SCAN+rVV10": {"highest_filled": -6.89, "lowest_empty": -2.56}, "HSE06-D3(BJ)": {"highest_filled": -7.58, "lowest_empty": -2.15}}, "dipole_e_Å": -0.27, "other_bonds_since_the_reactants": "Hf74–C103 and Hf79–C103 formed"}, {"state": "the leaving gas", "is": "a molecule of InC₂H₆F", "lengths_Å": {"In98–F95": 1.99}, "bonded_neighbours_Å": {"F95": "In98 1.99", "In98": "F95 1.99, C107 2.13, C99 2.13"}, "bader_charges_e": {"F95": -0.77, "In98": 1.41}, "homo_lumo_gap_eV": {"r²SCAN+rVV10": 5.31, "HSE06-D3(BJ)": 6.0}}]}, "structures": {"about": "Positions in Å of the reacting groups and the atoms that hold them, with the vacuum along +z. The minima and saddles are r²SCAN+rVV10's. The slab is periodic in its plane, so two bonded atoms may be printed a cell apart.", "the path's start": "Hf55 4.63 5.53 16.96; F70 6.74 5.33 16.74; F72 5.05 3.49 17.03; Hf74 4.66 1.60 15.92; Hf79 1.91 3.31 15.11; O81 3.32 5.21 15.45; F82 3.36 0.00 16.65; F94 3.10 7.07 17.11; F95 2.77 2.52 16.88; F96 5.48 7.09 15.85; F97 5.08 6.25 18.68; In98 1.55 2.62 18.92; C99 -0.39 2.59 17.93; H100 -1.14 2.13 18.57; H101 -0.73 3.59 17.65; H102 -0.31 1.97 17.03; C103 2.71 4.50 18.85; H104 2.54 5.32 19.53; H105 3.74 4.14 18.97; H106 2.47 4.82 17.83; C107 2.41 0.96 19.98; H108 2.14 0.98 21.04; H109 2.08 0.01 19.56; H110 3.50 1.01 19.92", "the saddle": "Hf55 4.56 5.46 17.08; F70 6.69 5.24 16.70; F72 5.10 3.37 17.06; Hf74 4.70 1.61 15.89; Hf79 1.90 3.35 15.08; O81 3.31 5.20 15.46; F82 3.35 0.09 16.72; F94 3.05 7.07 17.14; F95 2.75 2.58 16.89; F96 5.49 7.11 15.85; F97 5.29 6.51 18.53; In98 2.19 1.88 18.86; C99 0.11 2.01 18.45; H100 -0.51 1.87 19.33; H101 -0.09 3.00 18.02; H102 -0.12 1.24 17.71; C103 3.14 4.65 18.71; H104 2.97 5.37 19.52; H105 3.67 3.78 19.14; H106 2.17 4.39 18.27; C107 3.99 1.09 19.65; H108 4.05 1.28 20.72; H109 4.03 0.02 19.46; H110 4.83 1.59 19.16", "the path's end": "Hf55 4.56 5.50 17.11; F70 6.68 5.24 16.68; F72 5.08 3.38 17.05; Hf74 4.74 1.64 15.89; Hf79 1.91 3.37 15.13; O81 3.30 5.22 15.47; F82 3.34 0.05 16.77; F94 3.07 7.13 17.12; F95 2.69 2.57 16.95; F96 5.51 7.15 15.80; F97 5.36 6.63 18.45; In98 2.29 1.02 18.52; C99 0.20 0.84 18.26; H100 -0.29 0.54 19.18; H101 -0.18 1.81 17.93; H102 0.02 0.10 17.48; C103 3.18 4.79 18.74; H104 3.07 5.59 19.47; H105 3.59 3.92 19.27; H106 2.18 4.53 18.38; C107 4.16 1.06 19.52; H108 4.05 1.34 20.56; H109 4.61 0.07 19.45; H110 4.81 1.79 19.04"}, "notes_on_the_results": {"doubts": ["The path's start lies 0.71 eV above the adsorbed complex. No path up to it was converged, so a higher saddle may lie there.", "Another proposed path, which might be lower, came to nothing in DFT. The path has a hump, at which no saddle was found.", "In the adsorbed complex, from which the barrier counts, the gas is bonded to Hf73 and O76 and not to the reacting site. In r²SCAN+rVV10 0.71 eV of that value is its move from there to the path's start.", "This path leaves the surface 0.46 eV above its lowest form, so its reaction energy, and any rise to its products, overstate what the exchange has to cost from this start."]}, "run_times": ["search for a molecule's low forms with the learned potential OrbMol-v2, 2 runs (10 to 13 atoms): 16 to 18 s each on 8 vCPUs (AMD EPYC).", "search for the step's paths with the learned potential PET-MAD and D3(BJ) (110 atoms): 7,050 s on 16 vCPUs (AMD EPYC).", "r²SCAN+rVV10 relaxation, with the learned potential PET-MAD choosing the steps, 14 runs (97 to 110 atoms): 52 to 355 s each on 16 vCPUs (AMD EPYC, AMD EPYC 9755, Intel Xeon).", "r²SCAN+rVV10 single point, with a search for lower electronic states, 17 runs (97 to 110 atoms): 106 to 299 s each on 16 vCPUs (AMD EPYC, AMD EPYC 9755, Intel Xeon).", "r²SCAN+rVV10 relaxation of a molecule in the DFT code, with the learned potential PET-MAD choosing the steps, 3 runs (10 to 13 atoms): 26 to 37 s each on 8 vCPUs (AMD EPYC).", "r²SCAN+rVV10 single point of a molecule in the DFT code, with a search for lower electronic states, 5 runs (10 to 13 atoms): 34 to 58 s each on 8 vCPUs (AMD EPYC, Intel Xeon).", "r²SCAN+rVV10 search for saddles and their ends in the DFT code, with the learned potential PET-MAD choosing the steps (110 atoms): 2,159 s on 16 vCPUs (AMD EPYC).", "rev-vdW-DF2 single point of a molecule in the DFT code, with a search for lower electronic states, 4 runs (10 to 13 atoms): 19 to 43 s each on 8 vCPUs (AMD EPYC).", "RPBE single point of a molecule in the DFT code, with a search for lower electronic states, 4 runs (10 to 13 atoms): 10 to 28 s each on 8 vCPUs (AMD EPYC).", "HSE06-D3(BJ) single point of a molecule in the DFT code, with a search for lower electronic states, 3 runs (10 to 13 atoms): 25 to 63 s each on 8 vCPUs (AMD EPYC).", "ωB97M-V single point of a molecule in the DFT code, with a search for lower electronic states, 2 runs (10 to 13 atoms): 60 to 87 s each on 8 vCPUs (AMD EPYC).", "rev-vdW-DF2 single point, with a search for lower electronic states, 4 runs (97 to 110 atoms): 85 to 178 s each on 16 vCPUs (AMD EPYC, AMD EPYC 9755).", "RPBE single point, with a search for lower electronic states, 4 runs (97 to 110 atoms): 62 to 106 s each on 16 vCPUs (AMD EPYC, AMD EPYC 9755).", "HSE06-D3(BJ) single point, with a search for lower electronic states, 4 runs (97 to 110 atoms): 20 to 29 s each on one H100.", "ωB97M-V single point, with a search for lower electronic states, 4 runs (97 to 110 atoms): 49 to 63 s each on one H100.", "rev-vdW-DF2 single points on 4 structures in the DFT code, with a search for lower electronic states (110 atoms): 257 s on 16 vCPUs (AMD EPYC).", "RPBE single points on 4 structures in the DFT code, with a search for lower electronic states (110 atoms): 211 s on 16 vCPUs (AMD EPYC).", "HSE06-D3(BJ) single points on 4 structures in the DFT code, with a search for lower electronic states (110 atoms): 72 s on one H200.", "ωB97M-V single points on 4 structures in the DFT code, with a search for lower electronic states (110 atoms): 170 s on one H200.", "r²SCAN+rVV10 force constants by finite differences in the DFT code, 6 runs (97 to 110 atoms): 498 to 2,199 s each on 16 vCPUs (AMD EPYC, AMD EPYC 9755, Intel Xeon).", "r²SCAN+rVV10 force constants by finite differences in the DFT code, 2 runs (10 to 13 atoms): 94 to 206 s each on 8 vCPUs (AMD EPYC).", "search for bound states with the learned potential PET-MAD and D3(BJ), 2 runs (110 atoms): 327 to 380 s each on 16 vCPUs (AMD EPYC 9755, Intel Xeon).", "search for low forms with the learned potential PET-MAD and D3(BJ), 2 runs (92 to 100 atoms): 1,803 to 3,118 s each on 16 vCPUs (AMD EPYC).", "search for low forms with the learned potential PET-MAD and D3(BJ), 2 runs (92 to 97 atoms): 1,340 to 1,864 s each on 32 vCPUs (AMD EPYC, Intel Xeon).", "r²SCAN+rVV10 relaxation of a molecule in the DFT code, with the learned potential OrbMol-v2 choosing the steps, 2 runs (10 to 13 atoms): 21 to 29 s each on 16 vCPUs (AMD EPYC).", "HSE06-D3(BJ) single point of a molecule in the DFT code, with a search for lower electronic states (13 atoms): 15 s on one H200.", "ωB97M-V single point of a molecule in the DFT code, with a search for lower electronic states, 2 runs (10 to 13 atoms): 16 to 29 s each on one H200.", "a run of the DFT code that needed more memory (10 atoms): 86 s on 8 vCPUs (AMD EPYC)."]}